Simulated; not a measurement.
{"formula": "Ca2Au9Zn3", "space_group": "C222", "property": "optical response and colour of a metal", "method": {"name": "r²SCAN", "program": "dft", "known_error": "In our tests on 21 metals, its reflectance near 633 nm missed the measured one by 4 percentage points in the median, but by 19 to 28 in copper, TiN and AuAl₂, and in an earlier test by 38 in VN."}, "notes": ["The spectrum is that of independent particles, without local fields or spin–orbit coupling. The free electrons' damping isn't calculated, but taken as 0.1 eV. The transitions between bands are smeared by 0.1 eV, and their lifetimes, which would smooth peaks and dips, are left out.", "A reflectance is a flat surface's at normal incidence, and the colour is that of its mirror reflection in daylight. They and ε are means over polarisations. The film is free-standing and has that mean ε, and the sunlight is AM1.5G. The sphere is far smaller than the wavelength, and a value for a range is a mean over photon energy.", "r²SCAN puts the filled d bands of Au too high, so any transitions from them begin too low, in a true metal by some tenths of an eV.", "The lowest plasmon is taken as the first energy at which ε₁ rises through zero with an ε₂ under 2, or under 5 if that zero is sharp."], "values": {"unscreened_plasma_energy_of_free_electrons_eV": 5.26, "least_unscreened_plasma_energy_over_polarisations_eV": 5.13, "polarisation_of_plasmon_and_onset": "none, as they are those of the mean ε", "lowest_plasmon_eV": null, "interband_onset_eV": null, "reflectance_percent": {"450 nm": 64, "550 nm": 69, "633 nm": 71, "650 nm": 71}, "permittivity_at_633_nm": {"ε1": -15, "ε2": 19}, "interband_ε2": {"0.5 eV": 53, "0.75 eV": 41, "1 eV": 40, "1.25 eV": 31, "1.5 eV": 27, "2 eV": 17, "3 eV": 6.3, "5 eV": 5.1}, "plasmonic_quality_−ε1/ε2_at_633_nm": 0.81, "colour_CIELAB": {"L*": 87, "a*": -1, "b*": 5, "C*": 5}, "sunlight_absorbed_by_an_opaque_piece_percent": 30, "daylight_through_a_10_nm_film_percent": 26, "width_of_hyperbolic_range_eV": 0.0, "absorption_of_a_small_sphere_in_water_um2_per_um3": {"400 to 700 nm": 23, "700 to 1350 nm": 4.1}, "mean_interband_ε2_from_800_to_2500_nm": 37}, "structure": {"cell": {"a": 5.301, "b": 9.914, "c": 9.905}, "sites": [["Ca", "4k", 0.25, 0.25, 0.2434], ["Au", "2a", 0, 0, 0], ["Au", "4k", 0.25, 0.25, 0.5425], ["Au", "4k", 0.25, 0.25, 0.9412], ["Au", "8l", 0.2475, 0.4498, 0.7405], ["Zn", "2b", 0, 0.5, 0], ["Zn", "2c", 0.5, 0, 0.5], ["Zn", "2d", 0, 0, 0.5]], "relaxed_in": "r²SCAN", "starting_structure": "a calculated one from the Materials Project"}, "ground_state": {"method": "r²SCAN", "program": "dft", "energy_above_hull_meV_per_atom": 7, "magnetic_order": "none"}, "notes_on_the_results": {"notes": ["The free electrons' plasma energy is 5.26 eV (5.4 along a, 5.1 along b and 5.2 along c). The mean ε₁ first rises through zero at 7.69 eV, but with an ε₂ of 2.6 that is too damped to count as a plasmon. With such a loss a zero counts only if its width is under a fifth of its energy, and this one's width is 3.90 eV. The mean ε has no plasmon up to 22 eV.", "The mean ε₂ of the transitions between bands is already over 1 at 0.3 eV, the lowest energy that is looked at, so no onset is given.", "At 633 nm, depending on the polarisation, it reflects 65% along a, 75% along b and 75% along c, a contrast of 10 points.", "The absorption of a small sphere of it in water has no strong, clear peak between 0.5 and 5 eV, but rises to 93 μm² per μm³ by 5 eV. The sphere's plasmon needs ε₁ near −3.5 and a small ε₂.", "From 7.52 eV to 7.75 eV, ε₁ is negative for one polarisation and positive for another, and that is the widest of several such stretches. But to count as hyperbolic it has to be larger in size than ε₂ in both, and no such range is 0.05 eV wide. Within that stretch it comes nearest at 7.65 eV, where ε is 0.15 + 2.7i along a, −0.16 + 2.6i along b and −0.16 + 2.6i along c.", "The remaining notes are on the crystal's structure and ground state.", "The crystal lies 7 meV per atom above another structure of this formula, one from Alexandria in space group C2/c."]}, "run_times": {"this_property": ["r²SCAN single point with independent-particle optics (14 atoms, 256 k-points, 201 bands, k·p interpolation between the k-points): 4.8 min on 4 vCPUs (AMD EPYC)."]}}